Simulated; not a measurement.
{"formula": "FeTi4Te8", "space_group": "C2/m", "property": "relaxed structure and formation energy", "method": {"name": "r²SCAN+rVV10", "program": "dft"}, "notes": ["A learned potential took the relaxation's first steps, and DFT finished it. No distortion of lower symmetry was looked for, except any that an order of spins or orbitals brings, so the crystal may be unstable against one.", "The values with spin–orbit coupling rest on a further run, with no atom moved and the spins started along c. All the others leave it out.", "The hull is built from a list of measured and predicted phases of these elements, in the same method. Most of those were relaxed by a learned potential and then loosely by DFT, which in a few left the potential's cell as it was.", "In our tests the cohesive energies of 22 transition metals missed by 0.4 eV per atom on average, and a compound carries its elements' errors in proportion.", "The states at the Fermi level are averaged over about 0.1 eV.", "A label such as Ti1 counts that element's sites, in the structure's order.", "Our list of phases has no other structure of this formula, so none was compared.", "r²SCAN+rVV10 can give a metal moments that are too large, or that the real one lacks, and can choose the wrong order.", "r²SCAN puts the magnetic metals Cr, Fe and Co too low in energy beside many of their compounds, so this crystal's energy above the hull may be too high."], "caution": "Some of these results are doubtful; see the notes after them.", "structure": {"cell": {"a": 12.721, "b": 7.723, "c": 9.206, "beta": 133.55}, "sites": [["Fe", "2a", 0, 0, 0], ["Ti", "4h", 0, 0.2655, 0.5], ["Ti", "4i", 0.2494, 0, 0.0115], ["Te", "4i", 0.0447, 0, 0.3373], ["Te", "4i", 0.4508, 0, 0.6688], ["Te", "8j", 0.2044, 0.2573, 0.1703]], "relaxed_in": "r²SCAN+rVV10", "before_relaxation": {"source": "a guess, made by putting other elements into another crystal's structure, and relaxing or resizing it with learned potentials", "space_group": "C2/m", "cell": {"a": 12.857, "b": 7.805, "c": 9.281, "beta": 133.5}, "sites": [["Fe", "2a", 0, 0, 0], ["Ti", "4h", 0, 0.2659, 0.5], ["Ti", "4i", 0.2536, 0, 0.0114], ["Te", "4i", 0.0394, 0, 0.3341], ["Te", "4i", 0.4515, 0, 0.6681], ["Te", "8j", 0.2051, 0.253, 0.1692]]}}, "values": {"formation_energy_eV_per_atom": -0.726, "energy_above_hull_meV_per_atom": 41, "cohesive_energy_eV_per_atom": 4.16, "band_gap_eV": 0.0, "states_at_fermi_level_per_eV_per_atom": 0.45, "unenhanced_sommerfeld_coefficient_mJ_per_K2_per_mol_of_atoms": 1.06, "density_g_per_cm3": 6.42, "volume_Å3_per_atom": 25.21, "magnetic_order": "ferrimagnetic", "kind_of_order_is_decided_in_this_method": false, "net_moment_μB_per_formula_unit": 0.26, "formation_energy_with_spin_orbit_eV_per_atom": -0.721, "band_gap_with_spin_orbit_eV": 0.0, "states_at_fermi_level_with_spin_orbit_per_eV_per_atom": 0.47, "dimensions_of_bonding": 3, "is_polar": false, "nearest_neighbours_Å": {"Ti–Te": 2.73, "Fe–Te": 2.74}, "neighbours": {"Fe": "6 Te (2 at 2.74 and 4 at 2.75 Å) and 2 Ti at 3.10 Å [FeTe₆ octahedron]", "Ti1": "6 Te (2 at 2.73, 2 at 2.77 and 2 at 2.82 Å) [TiTe₆ octahedron, angles 85 to 97°]", "Ti2": "6 Te (2 at 2.75, 2 at 2.78 and 2 at 2.83 Å) and 1 Fe at 3.10 Å [TiTe₆ octahedron, angles 83 to 94°]", "Te1": "1 Fe at 2.74 Å and 3 Ti (1 at 2.78 and 2 at 2.82 Å)", "Te2": "3 Ti (2 at 2.73 and 1 at 2.78 Å)", "Te3": "1 Fe at 2.75 Å and 3 Ti (1 at 2.75, 1 at 2.77 and 1 at 2.83 Å)"}, "shortest_distances_of_other_pairs_Å": {"Ti–Ti": 3.62}, "lowest_mixture_of_other_formulas": [{"formula": "TiTe2", "space_group": "P-3m1", "share_of_atoms": 0.923, "formation_energy_eV_per_atom": -0.83, "structure_is_from": "the Materials Project"}, {"formula": "Fe", "share_of_atoms": 0.077}], "energy_above_that_mixture_meV_per_atom": 41}, "notes_on_the_results": {"notes": ["Another order lies about as low in the rougher runs, and the net moment is small, so the kind of order isn't decided.", "Through its 6 Te, Fe shares faces with 2 Ti, and corners with 12 Ti. Through its 6 Te, Ti1 shares edges with 6 Ti, and corners with 4 Fe. Through its 6 Te, Ti2 shares a face with 1 Fe, edges with 6 Ti, and corners with 2 Fe.", "The formation energy is relative to ferromagnetic bcc Fe, ω-Ti (lower in r²SCAN+rVV10 than its usual form) and trigonal Te.", "The relaxed crystal is itself among the listed phases, one built by analogy with a form of FeTi₄S₈."], "on_the_method": {"known_error": "On compounds with a large volume per atom in our tests, it missed measured formation enthalpies by 0.06 eV per atom and volumes by 1.7% on average. Its competing phases and elements may have used any of our builds. Put on one zero, their energies agreed within 0.13 meV per atom in nine of ten, but about one magnetic run in fifty ended in another state."}}, "run_times": {"relaxation_and_ground_state": ["The learned potential PET-OMat, first guess at the structure, which DFT may not use (13 atoms): 11 s on 4 vCPUs (Intel Xeon).", "r²SCAN+rVV10 single point (13 atoms, 3×3×3 k-mesh, spin-polarised): 32 s on 4 vCPUs (AMD EPYC).", "r²SCAN+rVV10 single point, 15 runs: from 7 s (13 atoms, 135 k-points, light settings) to 7.5 min (52 atoms, 48 k-points, spin-polarised, light settings) on 16 vCPUs, summing to 16 min.", "r²SCAN+rVV10 relaxation, 2 runs (spin-polarised): 40 s (13 atoms, 5×5×5 k-mesh, 6 steps) and 2.5 min (26 atoms, 64 k-points, 7 steps) on 16 vCPUs (AMD EPYC).", "r²SCAN+rVV10 single point (13 atoms, 135 k-points, spin-polarised, light settings): 3.3 min on 16 vCPUs (AMD EPYC).", "r²SCAN+rVV10 single point with band energies (26 atoms, 128 k-points, bands at 121 k-points, spin-polarised): 2.3 min on 16 vCPUs (AMD EPYC).", "r²SCAN+rVV10 single point with density of states (26 atoms, 36 k-points, 288-point k-mesh for the density of states, spin-polarised): 75 s on 16 vCPUs (AMD EPYC).", "r²SCAN+rVV10+SOC single point with density of states (26 atoms, 36 k-points, 288-point k-mesh for the density of states): 4.6 min on 16 vCPUs (AMD EPYC).", "Together these used 8.2 vCPU-hours."]}}